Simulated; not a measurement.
{"formula": "UHCl6", "space_group": "P-1", "property": "magnetic ground state among collinear orders", "method": {"name": "r²SCAN+rVV10", "program": "dft", "known_error": "On compounds of Ce, Yb and the actinides in our tests, it told rightly whether a magnet has a net moment or is an antiferromagnet in 29 of 41, and gave moments to 30 of 43 that have no magnetic order. Its competing phases and elements may have used any of our builds. Put on one zero, their energies agreed within 0.13 meV per atom in nine of ten, but about one magnetic run in fifty ended in another state."}, "notes": ["The moments are spins alone, and a site's is that within a sphere whose radius is about 0.4 of its atom's shortest bond.", "A label such as Cl2 counts that element's sites, in the structure's order.", "The values with spin–orbit coupling rest on a further run, with no atom moved and the spins started along c. All the others leave it out. A small change in an actinide's spin doesn't show that the coupling matters little.", "A partly filled 5f shell has several states in r²SCAN, and a calculation can end in one that is up to 0.1 eV per atom above the lowest, with another gap and another ranking of the magnetic orders. In our tests against measurement, r²SCAN bound uranium's fluorides and chlorides too strongly, by 0.06 to 0.24 eV per atom, and most at its highest valences.", "The moments on uranium are the spins alone, without the orbital moment, which opposes the spin and is usually as large or larger. The real moments on uranium, and their order, may be quite different, or they may vanish.", "r²SCAN puts the filled 5f levels of uranium too high and the empty ones too low, so the real gap may be much wider than r²SCAN's, as it was by 1.5 to 2 eV in our tests of three dioxides.", "With spin–orbit coupling a gap in r²SCAN+rVV10 is usually too narrow, so it needn't be nearer the real one than the gap without."], "caution": "Some of these results are doubtful; see the notes after them.", "values": {"magnetic_order": "ferromagnetic", "kind_of_order_is_decided_in_this_method": false, "net_moment_μB_per_formula_unit": 1.0, "magnetisation_T": 0.056, "site_moments_μB": {"U": 1.08, "Cl2": -0.05, "Cl3": -0.05}, "with_spin_orbit": {"sizes_of_spin_moments_μB": {"U": 0.98}, "net_spin_moment_μB_per_formula_unit": 0.93}, "without_it_on_the_same_k_points": {"sizes_of_spin_moments_μB": {"U": 1.08}, "net_spin_moment_μB_per_formula_unit": 1.0}, "list_of_orders": [{"order": "spins opposed in none of the U–U pairs at 6.37 Å, none at 6.39 Å and all at 6.80 Å", "energy_meV_per_magnetic_atom": -0.1}, {"order": "spins opposed in all of the U–U pairs at 6.37 Å, none at 6.39 Å and all at 6.80 Å", "energy_meV_per_magnetic_atom": 0.0}, {"order": "spins opposed in none of the U–U pairs at 6.37 Å, all at 6.39 Å and all at 6.80 Å", "energy_meV_per_magnetic_atom": 0.0}, {"order": "parallel spins", "energy_meV_per_magnetic_atom": 0}]}, "structure": {"cell": {"a": 6.367, "b": 6.884, "c": 6.48, "alpha": 61.1, "beta": 59.66, "gamma": 63.94}, "sites": [["U", "1a", 0, 0, 0], ["H", "1c", 0, 0.5, 0], ["Cl", "2i", 0.0749, 0.7203, 0.7779], ["Cl", "2i", 0.2486, 0.2408, 0.5903], ["Cl", "2i", 0.3867, 0.7563, 0.0931]], "relaxed_in": "r²SCAN+rVV10", "starting_structure": "a calculated one from the Alexandria database"}, "ground_state": {"method": "r²SCAN+rVV10", "program": "dft", "energy_above_hull_meV_per_atom": 14}, "notes_on_the_results": {"notes": ["By their coarse meshes of k-points, the list's energies can be several meV off.", "The lowest orders that were compared lie within 1 meV per magnetic atom of each other, so in this method the crystal would order only below about 10 K, if at all, unless other pairs of spins couple more strongly.", "The magnetic order is undecided, since the lowest states are too close to rank with confidence. One of them has opposed spins and no net moment, and the values are for another.", "No state is clearly lower than this one, of those found from 13 collinear starts. The list's distances and energies, per U, are from rougher runs with fewer k-points, on the structure relaxed from parallel spins. With the full k-points, and relaxed only where that promised a gain, the best other state lies 0.1 meV per U lower. That is so slight that parallel spins are shown by convention. The list leaves out further states, from 0.0 up."]}}